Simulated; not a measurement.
{"material": "monolayer InSe on Pb(110)", "family": "contacts to monolayer semiconductors", "design": {"channel": "InSe", "contact": "Pb", "face": "(110)"}, "system": "monolayer InSe on Pb(110)", "channel": "InSe", "contact": "Pb", "contact_structure": "fcc", "contact_face": "(110)", "method": "One unstrained sheet on a slab of the contact, relaxed in r²SCAN+rVV10 by our DFT code, with 0.1 eV of Gaussian smearing, from a structure that the learned potential PET-MAD had chosen and relaxed. The free sheet's HSE06 band edges, with spin–orbit shifts from r²SCAN in VASP, are placed by the electrostatic potential at the sheet's innermost atoms. The values are the cells' weighted mean.", "check_against_measurements": {"summary": "Against published spectra of 18 monolayers on clean conductors (such as those of Bruix et al.), hole barriers were 0.20 eV off (root mean square, and 0.64 at worst), and the change from one channel to another 0.13 eV off, while three monolayer transistors' electron barriers (Xing et al. and Liu et al.) were 0.16 to 0.63 eV under the calculated ones. The change from one contact to another is much less sure: in those spectra it was 0.23 eV off, no better than predicting no change (0.20), and in devices, mostly of thicker flakes that were calculated as one sheet, it was 0.34 eV off against 0.42, a gain that rests on one laboratory's series, with only 5 of 14 large calculated changes measured at half their size or more. One more measured contact gave no result, as its relaxation didn't settle. A later comparison, with one spectrum each of MoSSe, WSSe, PtTe₂, phosphorene, arsenene and PbI₂ (such as that of Sakano et al.), was worse: their hole barriers were 0.38 eV off (0.73 for phosphorene), and a change of channel 0.41 eV, against 0.73 for predicting none. Beyond those, only the dichalcogenides of Mo and W, PtSe₂, InSe and GaSe were compared. The other properties, the metallic compounds and most of the other contacts weren't.", "properties": {"electron barrier": {"bar": "missed, with an error of 0.23 eV in a change of contact in spectra, against 0.20 for predicting no change, though it met the bar in devices and, over all the spectra, for a change of channel", "least_change_taken_as_resolved": "0.45 eV"}, "hole barrier": {"bar": "missed, with an error of 0.23 eV in a change of contact in spectra, against 0.20 for predicting no change, though it met the bar in devices and, over all the spectra, for a change of channel", "least_change_taken_as_resolved": "0.45 eV"}}, "failed": {"a barrier's change between two contacts, against spectra": "an error in a change of 0.23 eV, against a bar of 0.40 and 0.20 for predicting no change, though it beat that against devices"}}, "limits": "This is an ideal, clean and static contact to an undoped sheet, unlike a metal that is evaporated straight onto one. The free sheet's edges are moved rigidly, which leaves out the contact's screening of the gap and the mixing of their states. Barriers read from transistors can be far lower. Only pure Fe, Co and Ni have spin, and no charge density wave is looked for, though a contact's free top layer can relax into one. The sheet can shift one thin slab's work function by up to about 0.3 eV.", "definitions": "The electron barrier is the sheet's conduction edge less the Fermi level, and the hole barrier the Fermi level less its valence edge. The spacing is between the two facing planes of atoms. The work of separation parts the two without letting either relax.", "free_sheet": {"structure": "GaSe type", "lattice_A": [4.007, 4.007], "ionisation_energy_eV": 6.473, "electron_affinity_eV": 4.061}, "values": {"electron_barrier_eV": 0.122, "hole_barrier_eV": 2.29, "work_function_of_slab_underside_eV": 3.76, "vacuum_level_change_on_adding_sheet_eV": 0.472, "rigid_work_of_separation_J_per_m2": 0.357, "spacing_between_outer_planes_A": 2.982}, "cells": [{"contact_thickness": "5 planes", "contact_strains": [0.0111, -0.0093], "area_A2": 69.53, "weight": 0.5, "values": {"electron_barrier_eV": 0.073, "hole_barrier_eV": 2.339, "work_function_of_slab_underside_eV": 3.75, "vacuum_level_change_on_adding_sheet_eV": 0.436, "rigid_work_of_separation_J_per_m2": 0.343, "spacing_between_outer_planes_A": 3.04}, "largest_force_eV_per_A": 0.032, "structure_from_learned_potential": {"cell_A": [[0.0, 6.941, 0.0], [-10.018, -3.47, 0.0], [0.0, 0.0, 28.949]], "symbols": ["In", "In", "Se", "Se", "In", "In", "Se", "Se", "In", "In", "Se", "Se", "In", "In", "Se", "Se", "In", "In", "Se", "Se", "Pb", "Pb", "Pb", "Pb", "Pb", "Pb", "Pb", "Pb", "Pb", "Pb", "Pb", "Pb", "Pb", "Pb", "Pb", "Pb", "Pb", "Pb", "Pb", "Pb"], "positions_A": [[-14.506, 1.989, 20.631], [-14.486, 1.929, 17.819], [-14.519, 4.317, 21.885], [-14.512, 4.298, 16.586], [-10.516, 1.988, 20.631], [-10.53, 1.926, 17.82], [-10.504, 4.317, 21.884], [-10.502, 4.297, 16.591], [-12.512, 5.507, 20.644], [-12.508, 5.528, 17.84], [-12.511, 7.8, 21.949], [-12.508, 7.766, 16.4], [-6.517, 2.019, 20.642], [-6.54, 2.003, 17.832], [-6.494, 4.325, 21.928], [-6.491, 4.292, 16.47], [-8.487, 5.49, 20.644], [-8.458, 5.476, 17.836], [-8.51, 7.796, 21.93], [-8.508, 7.762, 16.468], [-0.007, 0.101, 13.573], [-5.005, 0.098, 13.572], [0.004, 3.562, 13.606], [-5.014, 3.56, 13.605], [-7.513, 1.735, 12.002], [-2.504, 5.205, 12.002], [-7.513, -1.735, 12.002], [-2.504, 1.735, 12.002], [-5.009, 0.0, 10.266], [0.0, 3.47, 10.266], [-5.009, 3.47, 10.266], [0.0, 0.0, 10.266], [-2.504, 5.205, 8.484], [-7.513, -1.735, 8.484], [-2.504, 1.735, 8.484], [-7.513, 1.735, 8.484], [0.0, 3.47, 7.0], [-5.009, 3.47, 7.0], [0.0, 0.0, 7.0], [-5.009, 0.0, 7.0]]}, "structure_after_dft": {"cell_A": [[0.0, 6.941, 0.0], [-10.018, -3.47, 0.0], [0.0, 0.0, 28.949]], "symbols": ["In", "In", "Se", "Se", "In", "In", "Se", "Se", "In", "In", "Se", "Se", "In", "In", "Se", "Se", "In", "In", "Se", "Se", "Pb", "Pb", "Pb", "Pb", "Pb", "Pb", "Pb", "Pb", "Pb", "Pb", "Pb", "Pb", "Pb", "Pb", "Pb", "Pb", "Pb", "Pb", "Pb", "Pb"], "positions_A": [[-14.509, 1.99, 20.644], [-14.502, 2.026, 17.854], [-14.518, 4.317, 21.898], [-14.516, 4.39, 16.64], [-10.516, 1.99, 20.643], [-10.525, 2.027, 17.853], [-10.506, 4.316, 21.898], [-10.509, 4.391, 16.64], [-12.512, 5.506, 20.664], [-12.514, 5.594, 17.884], [-12.512, 7.808, 21.954], [-12.514, 7.853, 16.492], [-6.515, 2.021, 20.661], [-6.531, 2.088, 17.878], [-6.494, 4.331, 21.939], [-6.507, 4.386, 16.546], [-8.492, 5.491, 20.663], [-8.478, 5.558, 17.88], [-8.512, 7.802, 21.938], [-8.502, 7.855, 16.545], [0.002, 0.014, 13.521], [-5.004, 0.014, 13.523], [0.006, 3.504, 13.544], [-5.005, 3.496, 13.542], [-7.513, 1.735, 12.005], [-2.504, 5.205, 12.005], [-7.513, -1.735, 12.005], [-2.504, 1.735, 12.005], [-5.009, 0.0, 10.208], [0.0, 3.47, 10.208], [-5.009, 3.47, 10.208], [0.0, 0.0, 10.208], [-2.504, 5.205, 8.446], [-7.513, -1.735, 8.446], [-2.504, 1.735, 8.446], [-7.513, 1.735, 8.446], [0.0, 3.47, 6.958], [-5.009, 3.47, 6.958], [0.0, 0.0, 6.958], [-5.009, 0.0, 6.958]]}}, {"contact_thickness": "6 planes", "contact_strains": [0.0111, -0.0093], "area_A2": 69.53, "weight": 0.5, "values": {"electron_barrier_eV": 0.17, "hole_barrier_eV": 2.242, "work_function_of_slab_underside_eV": 3.77, "vacuum_level_change_on_adding_sheet_eV": 0.509, "rigid_work_of_separation_J_per_m2": 0.372, "spacing_between_outer_planes_A": 2.924}, "largest_force_eV_per_A": 0.038, "structure_from_learned_potential": {"cell_A": [[0.0, 6.941, 0.0], [-10.018, -3.47, 0.0], [0.0, 0.0, 30.831]], "symbols": ["In", "In", "Se", "Se", "In", "In", "Se", "Se", "In", "In", "Se", "Se", "In", "In", "Se", "Se", "In", "In", "Se", "Se", "Pb", "Pb", "Pb", "Pb", "Pb", "Pb", "Pb", "Pb", "Pb", "Pb", "Pb", "Pb", "Pb", "Pb", "Pb", "Pb", "Pb", "Pb", "Pb", "Pb", "Pb", "Pb", "Pb", "Pb"], "positions_A": [[-15.467, 2.186, 22.529], [-15.484, 2.154, 19.719], [-15.464, 4.51, 23.792], [-15.46, 4.512, 18.469], [-11.466, 2.207, 22.544], [-11.491, 2.207, 19.736], [-11.452, 4.517, 23.827], [-11.454, 4.506, 18.393], [-13.449, 5.678, 22.545], [-13.431, 5.685, 19.738], [-13.465, 7.988, 23.828], [-13.466, 7.975, 18.383], [-7.45, 2.218, 22.536], [-7.452, 2.251, 19.732], [-7.45, 4.518, 23.831], [-7.451, 4.512, 18.332], [-9.449, 5.658, 22.53], [-9.433, 5.63, 19.722], [-9.452, 7.98, 23.796], [-9.458, 7.983, 18.463], [0.001, 0.067, 15.452], [-5.001, 0.065, 15.398], [-0.004, 3.535, 15.406], [-5.014, 3.536, 15.45], [-7.513, 1.735, 13.944], [-2.504, 5.205, 13.944], [-7.513, -1.735, 13.944], [-2.504, 1.735, 13.944], [-5.009, 0.0, 11.972], [0.0, 3.47, 11.972], [-5.009, 3.47, 11.972], [0.0, 0.0, 11.972], [-2.504, 5.205, 10.422], [-7.513, -1.735, 10.422], [-2.504, 1.735, 10.422], [-7.513, 1.735, 10.422], [0.0, 3.47, 8.44], [-5.009, 3.47, 8.44], [0.0, 0.0, 8.44], [-5.009, 0.0, 8.44], [-7.513, -1.735, 7.0], [-2.504, 1.735, 7.0], [-7.513, 1.735, 7.0], [-2.504, 5.205, 7.0]]}, "structure_after_dft": {"cell_A": [[0.0, 6.941, 0.0], [-10.018, -3.47, 0.0], [0.0, 0.0, 30.831]], "symbols": ["In", "In", "Se", "Se", "In", "In", "Se", "Se", "In", "In", "Se", "Se", "In", "In", "Se", "Se", "In", "In", "Se", "Se", "Pb", "Pb", "Pb", "Pb", "Pb", "Pb", "Pb", "Pb", "Pb", "Pb", "Pb", "Pb", "Pb", "Pb", "Pb", "Pb", "Pb", "Pb", "Pb", "Pb", "Pb", "Pb", "Pb", "Pb"], "positions_A": [[-15.471, 2.567, 22.383], [-15.479, 2.573, 19.588], [-15.465, 4.893, 23.64], [-15.464, 4.932, 18.359], [-11.469, 2.592, 22.395], [-11.487, 2.626, 19.605], [-11.455, 4.902, 23.675], [-11.456, 4.927, 18.273], [-13.452, 6.065, 22.397], [-13.431, 6.101, 19.607], [-13.467, 8.374, 23.678], [-13.462, 8.396, 18.265], [-7.453, 2.606, 22.397], [-7.454, 2.665, 19.61], [-7.453, 4.907, 23.688], [-7.451, 4.928, 18.22], [-9.451, 6.04, 22.384], [-9.436, 6.048, 19.59], [-9.456, 8.364, 23.644], [-9.456, 8.401, 18.348], [0.009, -0.031, 15.379], [-5.007, -0.026, 15.354], [-0.009, 3.431, 15.359], [-5.015, 3.46, 15.385], [-7.513, 1.735, 14.05], [-2.504, 5.205, 14.05], [-7.513, -1.735, 14.05], [-2.504, 1.735, 14.05], [-5.009, 0.0, 11.999], [0.0, 3.47, 11.999], [-5.009, 3.47, 11.999], [0.0, 0.0, 11.999], [-2.504, 5.205, 10.598], [-7.513, -1.735, 10.598], [-2.504, 1.735, 10.598], [-7.513, 1.735, 10.598], [0.0, 3.47, 8.58], [-5.009, 3.47, 8.58], [0.0, 0.0, 8.58], [-5.009, 0.0, 8.58], [-7.513, -1.735, 7.274], [-2.504, 1.735, 7.274], [-7.513, 1.735, 7.274], [-2.504, 5.205, 7.274]]}}], "notes_on_the_results": {"notes": ["in the slab's own method the sheet's conduction edge lies at −0.03 eV from the Fermi level, so with 0.1 eV of smearing electrons enter that band and hold the Fermi level there; the electron barrier uses HSE06's edge with its spin–orbit shift, which lies at +0.15 eV from that one"]}, "run_times": ["starting structure from the learned potential PET-MAD, 2 runs (40 to 44 atoms): 22 to 26 s each on 16 vCPUs (AMD EPYC).", "r²SCAN+rVV10 relaxation in our DFT code, 2 runs (40 to 44 atoms): 221 to 537 s each on 16 vCPUs (AMD EPYC).", "r²SCAN+rVV10 single point in our DFT code, 2 runs (40 to 44 atoms): 79 to 150 s each on 16 vCPUs (AMD EPYC).", "r²SCAN+rVV10 single points on the whole and its two parts in our DFT code, 2 runs (40 to 44 atoms): 101 to 168 s each on 16 vCPUs (AMD EPYC, Intel Xeon)."]}